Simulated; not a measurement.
{"formula": "AgFeO3", "space_group": "R-3", "property": "magnetic ground state among collinear orders", "method": {"name": "r²SCAN+U (U = 2.5 eV on Fe)", "program": "dft", "known_error": "On oxides and halides with a U in our tests, it told rightly whether a magnet has a net moment or is an antiferromagnet in 158 of 184, missed measured ordered moments by 0.3 μB on average, and gave an order to 10 of 11 that really have none. Its competing phases and elements may have used any of our builds. Put on one zero, their energies agreed within 0.13 meV per atom in nine of ten, but about one magnetic run in fifty ended in another state."}, "notes": ["The moments are spins alone, and a site's is that within a sphere whose radius is about 0.4 of its atom's shortest bond.", "The polarisation is averaged over about 0.1 eV."], "caution": "Some of these results are doubtful; see the notes after them.", "structure": {"cell": {"a": 5.177, "c": 14.594}, "sites": [["Ag", "6c", 0, 0, 0.1477], ["Fe", "6c", 0, 0, 0.3473], ["O", "18f", 0.0161, 0.3772, 0.9245]], "relaxed_in": "r²SCAN+U (U = 2.5 eV on Fe)", "starting_structure": "a calculated one from the Open Quantum Materials Database"}, "values": {"magnetic_order": "ferrimagnetic", "kind_of_order_is_decided_in_this_method": true, "net_moment_μB_per_formula_unit": 3.0, "magnetisation_T": 0.62, "site_moments_μB": {"Ag": -0.56, "Fe": 3.71, "O": -0.17}, "spin_polarisation_at_fermi_level_percent": 100, "whole_band_gap_of_the_insulating_spin_eV": 2.34, "list_of_orders": [{"order": "parallel spins on Fe with Ag opposed", "energy_meV_per_magnetic_atom": 0}, {"order": "spins opposed in all of the Fe–Fe pairs at 3.02 Å and none at 4.46 Å", "energy_meV_per_magnetic_atom": 21}, {"order": "spins opposed in all of the Fe–Fe pairs at 3.02 Å and all at 4.46 Å", "energy_meV_per_magnetic_atom": 77}, {"order": "spins opposed in 2/3 of the Fe–Fe pairs at 3.02 Å and none at 4.46 Å (0.4 μB on Ag)", "energy_meV_per_magnetic_atom": 109}]}, "ground_state": {"method": "r²SCAN+U", "program": "dft", "energy_above_hull_meV_per_atom": 131}, "notes_on_the_results": {"notes": ["By their coarse meshes of k-points, the list's energies can be several meV off.", "Spins are opposed in all of the Ag–Fe pairs at 2.91 Å and in none of the Fe–Fe pairs at 3.02 Å.", "This is the lowest state found from 16 collinear starts. The list's distances and energies, per Ag or Fe atom, are from rougher runs with fewer k-points, on the structure relaxed from parallel spins. With the two compared states relaxed and with the full k-points, the best other state whose large spins aren't parallel lies 14.1 meV per Ag or Fe atom higher. The gap depends on the magnetic order: on the k-points of the final runs in r²SCAN+U, an order with opposed spins at +14.1 meV per Ag or Fe atom has a gap of about 0.4 eV, where the given order has none. The list leaves out further states, from +125 up.", "The electrons with a U may settle in several states, and this is the lowest that a search found in this cell.", "It is a half-metal, with its gap in the minority spin.", "The crystal comes out as a metal with its U, which suits insulators: a U favours moments, and an order of charges or orbitals that would open a gap can be missed."]}}